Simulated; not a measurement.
{"material": "amorphous SiO₂/largely crystalline HfO₂ with an oxide layer of 50% Nb and 50% Zr", "family": "dipole layers between amorphous silica and largely crystalline hafnia", "design": {"dopant": "Nb", "codopant": "Zr", "share": 50}, "added_cations_1e14_per_cm2": {"Nb": 3.63, "Zr": 3.63}, "method": "Learned potentials made this structure. NEP89 quenched the two films, and PET-MAD relaxed them, and then, with every mass set to 25 u, melted the middle of the stack at 5000 K, held it at 3200 K for 4.5 ps, cooled it to 1400 K in 9 ps and then to 100 K, and relaxed it. r²SCAN at 500 eV (PAW, Γ point, dipole correction) then relaxed it for up to 12 steps, towards 0.12 eV/Å. Atoms tagged 0 stayed where the potentials put them, and those tagged 2 moved as one body. The undoped stacks' and crystalline oxides' values were calculated beforehand in the DFT code, with the same PAW files. A threshold shift is the vacuum step of a blank, which is the same stack with a layer of HfO₂, less this stack's.", "check_against_measurements": "This method missed its check: for six elements, differences between mean shifts were 0.32 V off, where 0.25 was allowed and predicting no change gives 0.44. That supports a large change's direction, and not its size. The other quantities are unchecked. No measured shift was compared for Nb. No measured shift was compared for Zr.", "limits": "There is no silicon channel, gate metal or fixed charge, and the layer was put at the interface by hand. The potentials have no explicit long-range electrostatics. PET-MAD's energies favour large dipoles more than r²SCAN's do, so it probably exaggerates differences between layers. The slab's free faces can set its gap. The melt's height is fixed by an assumed volume for each oxide, which the added thickness mostly repeats.", "note": "This is one small glass. Its step scatters from glass to glass by 0.6 to 1.2 V, depending on the layer, so only the mean of many is a prediction. A state's shares are as the DFT code divides it among the atoms, and another division would give other shares.", "zero_of_the_shifts": "The blank only adds HfO₂ to HfO₂, which should shift nothing, yet its vacuum step lies 0.26 ± 0.05 V from that of the stack with no layer, for an unknown cause. So the zero of these shifts is unsure by about that much, and those from the blank were mostly more negative than the measured ones. This layer's mean shift is negative from the blank and positive from the stack with no layer, so the calculation doesn't show which way it moves a threshold.", "threshold_shift_of_all_cells_V": {"mean": -0.132, "standard_error": 0.067, "cells": 126, "mean_from_the_stack_with_no_layer": 0.133}, "r2SCAN": {"vacuum_step_hafnia_less_silica_eV": -1.467, "slab_gap_eV": 3.591, "highest_filled_state_shares": {"O": 0.96, "Si": 0.0, "Hf": 0.02, "Zr": 0.01, "Nb": 0.01}, "lowest_empty_state_shares": {"O": 0.32, "Si": 0.0, "Hf": 0.07, "Zr": 0.03, "Nb": 0.58}, "threshold_shift_V": 0.072, "largest_force_left_eV_per_angstrom": 0.071, "dopants": {"Nb": {"effective_coordination_number": 5.8, "oxygen_bond_angstrom": 1.993, "share_of_its_oxygens_on_Si": 0.14, "share_of_its_oxygens_on_Hf": 0.57}, "Zr": {"effective_coordination_number": 4.69, "oxygen_bond_angstrom": 2.039, "share_of_its_oxygens_on_Si": 0.29, "share_of_its_oxygens_on_Hf": 0.35}}, "Si_O_Si_bridges": 43, "oxygens_on_one_Si": 10, "O_O_bonds": 0}, "structure_from_the_learned_potentials": {"cell_angstrom": [10.5, 10.5, 29.0], "elements": "O O Si O Si O O O O O Si Si O O O O O O O Si O O Si O O O O O Si O O O O Si O Si O Si O O Si O O O Si O O O Si O Si Si Si Si Si O O O O O O O O O Si Si Si Si O Si O Si O O O Hf O O O O O O O Hf Hf O O O O O Hf Hf O O O O O O Hf Hf O O Hf O Hf O O Hf Hf O Hf Hf O O Hf O Hf O O Hf O O O O O O Hf O Hf O O Hf O O O Hf O Hf Hf O O Hf Hf O O O Zr O Zr O O O O Nb O O O Nb O Nb O Nb O O O O O Zr O Zr", "tags": "11101100100001111100010011001010101110101001101101000000001100000111111121221212111222211121221111211111122112211222122221212222112211121122211211111111111111111111111111", "positions_angstrom": [[0.085, 3.328, 11.643], [10.185, 4.381, 9.28], [1.343, 0.713, 9.135], [2.556, 7.418, 8.501], [0.751, 3.412, 16.385], [8.724, 2.256, 13.358], [2.048, 0.667, 7.674], [3.734, 3.728, 5.741], [1.382, 9.648, 9.602], [0.396, 8.59, 7.457], [4.088, 7.032, 8.151], [5.14, 9.681, 6.622], [4.251, 5.845, 7.064], [4.483, 3.279, 14.952], [3.118, 10.435, 12.168], [9.904, 2.499, 16.117], [0.262, 7.354, 9.712], [0.452, 5.803, 11.68], [7.866, 5.01, 7.352], [4.957, 4.532, 6.425], [5.914, 10.472, 7.824], [8.176, 0.014, 9.15], [1.022, 4.642, 8.315], [4.654, 8.32, 7.361], [8.49, 2.094, 10.691], [6.531, 8.709, 9.942], [7.579, 8.41, 7.652], [7.849, 2.363, 8.091], [9.001, 2.976, 11.951], [9.134, 9.117, 5.58], [0.723, 0.875, 12.404], [1.551, 3.405, 7.403], [7.092, 4.472, 9.674], [1.189, 8.236, 8.805], [5.043, 9.899, 13.843], [10.107, 7.088, 11.149], [4.686, 8.433, 11.595], [7.139, 3.821, 8.171], [2.851, 2.511, 12.832], [9.204, 5.132, 5.209], [0.588, 4.533, 10.681], [6.347, 9.361, 5.547], [3.873, 10.435, 5.949], [1.944, 4.736, 9.704], [3.992, 9.234, 12.801], [7.524, 7.031, 5.466], [6.353, 6.36, 11.484], [10.352, 1.355, 8.937], [2.306, 0.413, 6.091], [2.14, 1.539, 10.314], [7.704, 5.474, 5.803], [7.001, 9.549, 8.647], [0.225, 5.644, 5.596], [2.143, 3.384, 5.861], [7.676, 8.526, 6.027], [5.615, 3.677, 7.642], [6.231, 4.824, 5.397], [2.024, 1.841, 5.357], [4.86, 6.733, 9.507], [8.145, 4.389, 12.029], [0.423, 7.21, 5.14], [0.58, 5.734, 7.19], [1.295, 9.807, 5.425], [1.266, 4.502, 5.032], [0.193, 8.676, 5.865], [5.629, 7.574, 10.657], [7.555, 5.406, 10.906], [8.753, 1.512, 9.203], [8.654, 6.561, 10.685], [3.029, 3.437, 14.186], [1.82, 3.092, 15.213], [2.227, 1.273, 11.942], [9.102, 6.628, 22.134], [4.217, 5.604, 16.49], [7.353, 9.38, 23.907], [5.605, 8.092, 23.527], [3.904, 10.472, 20.156], [2.107, 4.108, 21.944], [3.842, 7.944, 20.11], [3.856, 1.698, 23.966], [5.626, 5.114, 18.493], [5.354, 6.581, 14.243], [7.374, 5.021, 20.235], [9.109, 2.849, 23.532], [0.354, 0.264, 22.433], [5.61, 4.1, 21.947], [0.358, 1.698, 23.96], [4.599, 2.866, 17.562], [0.292, 10.456, 20.295], [6.343, 2.161, 19.615], [9.103, 8.092, 23.526], [9.049, 9.064, 19.711], [3.85, 9.382, 23.901], [7.354, 6.94, 23.954], [3.546, 2.652, 19.826], [3.688, 0.312, 16.467], [3.793, 5.24, 20.297], [0.19, 8.532, 16.795], [7.354, 5.509, 22.427], [7.367, 1.249, 18.213], [8.346, 8.107, 17.916], [7.417, 7.743, 20.146], [5.624, 9.107, 19.833], [8.94, 2.496, 18.809], [2.045, 9.057, 19.821], [3.852, 6.942, 23.953], [3.854, 4.137, 23.899], [2.003, 3.999, 19.807], [0.167, 1.346, 18.778], [0.35, 9.383, 23.898], [3.853, 5.511, 22.427], [2.292, 9.21, 16.407], [9.14, 5.745, 18.501], [7.358, 1.696, 23.968], [3.855, 0.264, 22.439], [0.356, 4.139, 23.895], [3.939, 6.504, 18.591], [5.608, 9.35, 21.949], [2.105, 6.63, 22.129], [5.609, 2.846, 23.534], [2.107, 1.378, 22.145], [9.084, 7.211, 14.973], [5.604, 6.624, 22.137], [9.224, 10.102, 14.838], [2.102, 9.354, 21.943], [9.107, 4.103, 21.944], [2.107, 2.85, 23.53], [5.608, 1.375, 22.152], [3.867, 1.109, 18.366], [7.38, 10.351, 20.17], [9.105, 1.379, 22.148], [7.356, 0.261, 22.44], [0.402, 5.256, 20.35], [1.533, 9.798, 14.7], [5.611, 10.442, 18.156], [2.103, 8.094, 23.523], [0.313, 7.973, 19.507], [5.329, 3.733, 19.916], [0.354, 5.513, 22.422], [7.359, 4.136, 23.902], [9.098, 9.354, 21.947], [9.269, 4.171, 19.87], [0.682, 6.624, 17.608], [0.355, 6.943, 23.949], [9.136, 0.046, 18.178], [7.1, 0.778, 16.078], [5.466, 9.872, 15.766], [7.0, 5.904, 16.726], [8.095, 2.439, 15.272], [10.152, 8.306, 12.184], [0.45, 2.723, 20.213], [7.026, 4.196, 14.859], [1.376, 2.804, 17.822], [8.887, 8.694, 16.048], [1.921, 7.022, 15.837], [5.671, 7.653, 18.369], [0.309, 4.942, 16.55], [7.305, 6.435, 18.646], [2.442, 7.94, 18.099], [3.473, 6.664, 14.764], [4.096, 8.347, 15.96], [5.48, 4.094, 16.425], [6.953, 8.43, 15.638], [3.1, 8.028, 13.474], [2.947, 5.043, 13.877], [1.941, 0.057, 18.293], [2.159, 5.444, 18.38], [0.125, 9.829, 13.413], [7.088, 3.047, 17.068], [7.173, 6.325, 14.849]]}, "structure_after_r2SCAN": {"cell_angstrom": [10.5, 10.5, 29.0], "elements": "O O Si O Si O O O O O Si Si O O O O O O O Si O O Si O O O O O Si O O O O Si O Si O Si O O Si O O O Si O O O Si O Si Si Si Si Si O O O O O O O O O Si Si Si Si O Si O Si O O O Hf O O O O O O O Hf Hf O O O O O Hf Hf O O O O O O Hf Hf O O Hf O Hf O O Hf Hf O Hf Hf O O Hf O Hf O O Hf O O O O O O Hf O Hf O O Hf O O O Hf O Hf Hf O O Hf Hf O O O Zr O Zr O O O O Nb O O O Nb O Nb O Nb O O O O O Zr O Zr", "tags": "11101100100001111100010011001010101110101001101101000000001100000111111121221212111222211121221111211111122112211222122221212222112211121122211211111111111111111111111111", "positions_angstrom": [[0.01, 3.311, 11.677], [10.173, 4.323, 9.256], [1.268, 0.689, 9.075], [2.556, 7.418, 8.501], [0.244, 2.872, 16.169], [8.606, 2.078, 13.312], [2.048, 0.667, 7.674], [3.734, 3.728, 5.741], [1.307, 9.644, 9.58], [0.396, 8.59, 7.457], [4.088, 7.032, 8.151], [5.14, 9.681, 6.622], [4.251, 5.845, 7.064], [4.034, 2.853, 14.824], [2.684, 10.046, 11.99], [9.421, 1.878, 16.062], [0.267, 7.316, 9.683], [0.348, 5.768, 11.654], [7.866, 5.01, 7.352], [4.957, 4.532, 6.425], [5.914, 10.472, 7.824], [8.163, 0.002, 9.183], [1.022, 4.642, 8.315], [4.654, 8.32, 7.361], [8.445, 2.101, 10.668], [6.497, 8.707, 9.946], [7.579, 8.41, 7.652], [7.849, 2.363, 8.091], [8.936, 2.916, 11.975], [9.134, 9.117, 5.58], [0.39, 0.725, 12.15], [1.551, 3.405, 7.403], [7.024, 4.397, 9.692], [1.189, 8.236, 8.805], [4.568, 9.59, 13.735], [10.002, 7.007, 11.047], [4.519, 8.279, 11.471], [7.139, 3.821, 8.171], [2.622, 2.098, 12.752], [9.204, 5.132, 5.209], [0.539, 4.486, 10.679], [6.347, 9.361, 5.547], [3.873, 10.435, 5.949], [1.912, 4.727, 9.729], [3.61, 8.902, 12.636], [7.524, 7.031, 5.466], [6.366, 6.354, 11.514], [10.3, 1.346, 8.856], [2.306, 0.413, 6.091], [2.052, 1.482, 10.254], [7.704, 5.474, 5.803], [7.001, 9.549, 8.647], [0.225, 5.644, 5.596], [2.143, 3.384, 5.861], [7.676, 8.526, 6.027], [5.615, 3.677, 7.642], [6.231, 4.824, 5.397], [2.024, 1.841, 5.357], [4.93, 6.655, 9.446], [8.056, 4.346, 12.085], [0.423, 7.21, 5.14], [0.58, 5.734, 7.19], [1.295, 9.807, 5.425], [1.266, 4.502, 5.032], [0.193, 8.676, 5.865], [5.616, 7.527, 10.62], [7.504, 5.332, 10.896], [8.724, 1.507, 9.193], [8.609, 6.416, 10.494], [2.585, 3.002, 14.083], [1.334, 2.542, 15.017], [1.951, 0.979, 11.808], [8.518, 5.913, 21.845], [3.668, 5.165, 16.258], [6.768, 8.665, 23.619], [5.021, 7.376, 23.239], [3.345, 9.814, 19.883], [1.522, 3.393, 21.656], [3.267, 7.305, 19.837], [3.272, 0.983, 23.678], [5.111, 4.582, 18.234], [4.895, 5.99, 14.053], [6.774, 4.316, 19.963], [8.524, 2.134, 23.244], [-0.23, -0.451, 22.145], [5.026, 3.384, 21.659], [-0.226, 0.983, 23.672], [4.004, 2.515, 17.416], [-0.3, 9.807, 19.992], [5.38, 1.331, 19.188], [8.519, 7.377, 23.238], [8.527, 8.416, 19.412], [3.265, 8.667, 23.613], [6.769, 6.225, 23.666], [2.923, 2.031, 19.63], [3.209, -0.149, 16.3], [3.232, 4.575, 19.973], [-0.3, 8.12, 16.497], [6.77, 4.794, 22.139], [6.8, 0.573, 17.996], [7.875, 7.443, 17.628], [6.882, 7.087, 19.863], [5.056, 8.445, 19.548], [8.274, 1.771, 18.715], [1.497, 8.467, 19.511], [3.267, 6.227, 23.665], [3.27, 3.422, 23.611], [1.417, 3.4, 19.483], [-0.388, 0.737, 18.47], [-0.234, 8.668, 23.61], [3.268, 4.796, 22.139], [1.784, 8.805, 16.166], [8.524, 5.021, 18.207], [6.774, 0.981, 23.68], [3.271, -0.451, 22.151], [-0.228, 3.424, 23.607], [3.369, 5.924, 18.287], [5.024, 8.635, 21.661], [1.521, 5.915, 21.841], [5.024, 2.131, 23.246], [1.523, 0.663, 21.857], [8.627, 6.721, 14.812], [5.02, 5.909, 21.849], [8.686, 9.736, 14.63], [1.518, 8.639, 21.655], [8.522, 3.388, 21.656], [1.523, 2.135, 23.241], [5.023, 0.66, 21.864], [3.462, 0.6, 18.202], [6.827, 9.717, 19.881], [8.521, 0.664, 21.86], [6.772, -0.454, 22.152], [-0.189, 4.595, 20.079], [1.083, 9.496, 14.466], [5.101, 9.712, 17.856], [1.519, 7.379, 23.235], [-0.222, 7.345, 19.152], [4.736, 3.125, 19.592], [-0.231, 4.798, 22.134], [6.775, 3.421, 23.614], [8.514, 8.638, 21.659], [8.687, 3.512, 19.604], [0.179, 6.131, 17.185], [-0.23, 6.228, 23.661], [8.582, -0.61, 17.864], [6.615, 0.22, 15.908], [4.984, 9.321, 15.629], [6.45, 5.34, 16.421], [7.621, 1.916, 15.119], [9.85, 8.221, 12.066], [-0.12, 2.077, 19.912], [6.592, 3.638, 14.649], [0.845, 2.313, 17.616], [8.376, 8.261, 15.808], [1.38, 6.562, 15.51], [5.121, 7.054, 18.082], [-0.227, 4.398, 16.21], [6.775, 5.813, 18.372], [1.935, 7.428, 17.778], [3.007, 6.228, 14.52], [3.565, 7.866, 15.705], [5.024, 3.659, 16.246], [6.477, 7.901, 15.343], [2.77, 7.61, 13.195], [2.436, 4.581, 13.723], [1.393, -0.468, 18.042], [1.544, 4.947, 18.112], [-0.34, 9.772, 13.244], [6.559, 2.482, 16.884], [6.757, 5.767, 14.526]]}, "run_times": ["melt and quench of 2 cells with the learned potential PET-MAD, 64 runs (170 atoms): 2,002 to 7,638 s each on 4 vCPUs (AMD EPYC, Intel Xeon).", "r²SCAN relaxation, 128 runs (170 atoms): 120 to 1,322 s each on 16 vCPUs (AMD EPYC, Intel Xeon).", "HSE06 single point, 4 runs (170 atoms): 693 to 792 s each on 16 vCPUs (AMD EPYC)."]}